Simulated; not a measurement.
{"title": "Dissociative adsorption, on bare α-quartz SiO₂(0001), closed by siloxane bridges: SiH₃(NiPr₂) dissociates at its bond to NiPr₂", "sort": "dissociative adsorption", "process": "Steps of this sort occur in chemical vapour and atomic layer deposition. These molecules and this surface are one of many combinations that were calculated for comparison, and need not be a working process.", "equation": "SiH₃(NiPr₂) → SiH₃* + NiPr₂*", "notation": "A star marks what is bound to the surface. NiPr₂ is diisopropylamido.", "surface": "bare α-quartz SiO₂(0001), closed by siloxane bridges", "molecules": ["SiH₃(NiPr₂), (diisopropylamino)silane (DIPAS)"], "series": [{"series": "on several surfaces: SiH₃(NiPr₂) dissociates at its bond to NiPr₂", "what_changes": "the surface", "here": "bare α-quartz SiO₂(0001), closed by siloxane bridges"}], "method": {"slab": "The slab was cut from the bulk crystal, with five planes of Si. Its lowest layers are held at the bulk's places, and their cut bonds are capped with OH. Its top was annealed with the learned potential PET-MAD-S 1.6, and r²SCAN+rVV10 then chose among several forms. The cell has r²SCAN+rVV10's own lattice constants. Its highest filled level lies at its back. For this record DFT relaxed all but the 56 held atoms of the slab's 126 (Si₃₅H₁₄O₇₇), in a periodic cell of 12.88 by 12.88 Å at 120° (1.44 nm²) that is 27.5 Å high. Any DFT that went into making the slab beforehand, as for its lattice constants, was done in our DFT code, another plane-wave PAW code.", "dft": "Plane-wave PAW DFT in VASP 6.6.1, with a cutoff of 500 eV, the Γ point alone, Gaussian smearing of 0.01 eV and a dipole correction. Each gas is one molecule in a box, at the same cutoff. The PAW datasets are VASP's C_GW_new, H_GW, N_GW_new, O_GW_new and Si, whose projectors are applied in real space on slabs. Structures were converged on r²SCAN+rVV10's own forces, to 0.03 eV/Å unless a doubt says otherwise, by our optimiser, in which a learned potential only chooses the next point. Each energy is then a single point from a fresh start, with its total moment held at a whole number. Where a closed shell on a slab had orbitals that polarise easily, or a narrow gap, a start with opposed moments was tried too, and a triplet if that won, if the gap was narrow or, in r²SCAN+rVV10, if one atom had filled and empty levels close together. A molecule with a small gap was tried at other total moments. Other methods began from r²SCAN+rVV10's moments, and on a slab kept an open shell's total. The lowest state is given, and that search can miss a lower one. The values in HSE06-D3(BJ), rev-vdW-DF2 and RPBE are such single points on r²SCAN+rVV10's structures, and not those methods' own minima or saddles. RPBE has no dispersion term, so can put a state that dispersion binds, as it does a large adsorbed molecule, far too high. Short launches in RPBE start each run, seed its spins, and print the charges of r²SCAN+rVV10's orbitals, which they then hold still. Their energies and forces, of which VASP can warn, aren't used.", "search": "Paths were searched with the potential PET-MAD (PET-MAD-S 1.6, learned from r²SCAN without spin), with D3(BJ) added. From 2 choices of reacting atoms it relaxed 224 poses with the bonds half made, tried to climb from 44 of them to saddles, and drove the bonds from 52 other starts, and found 26 paths, repeats included. A second learned potential made 153 further searches for saddles and relaxed 200 poses of the adsorbed gas. 4 of the lowest paths were then tried in DFT. The record gives one that runs downhill from the gas if there is one, and otherwise the lowest, preferring those without side reactions. Each saddle has a negative curvature in DFT, and was followed down on both sides. A lower path, or another reaction altogether, may exist. Any barrier between the gas and the path's start wasn't searched for in DFT."}, "known_errors": ["This sort of step missed our check against measurements. Against 2 measured activation energies of water's and methanol's sticking on Si(001), with zero-point terms added, r²SCAN+rVV10 was off by 0.45 eV on average (123% of their mean size), and too low in each. On the same structures the error was 0.27 eV (74%) in HSE06-D3(BJ), 0.33 eV (92%) in rev-vdW-DF2, 0.15 eV (40%) in RPBE. An apparent activation energy of sticking is only a rough measure of the saddle's energy from the gas. No precursor was checked. These checks, and any counts of repeated searches, are from calculations in our DFT code, another code. On our DFT code's structures for 81 cases, VASP's barriers and energies differed from that code's by a mean 0.016 eV in r²SCAN+rVV10 (1.4% of their mean size), by 0.009 eV or less in HSE06-D3(BJ) and RPBE (under 1%), and by 0.031 eV in rev-vdW-DF2 (3%). In the 38 quickest of 64 cases that were repeated whole, r²SCAN+rVV10's values differed by a median 0.013 eV (1%). But three of those searches ended with another path or site, and had values up to fourfold, or 1.5 eV, apart.", "In 97 random steps of this kind, searched with one potential, a second search with twice the tries found a path more than 0.1 eV lower, or one with no barrier, in 16, where barriers averaged 0.9 eV. Three slower ones hadn't ended, and neither search can find a mechanism that wasn't among its routes.", "In our DFT code, a finer k-mesh moved barriers and reaction energies by under 0.01 eV on average (under 1%), and by 0.17 eV at most.", "Energies are electronic ones, extrapolated to no smearing, with no zero-point, thermal or entropy terms and no spin–orbit coupling. They hold for this slab and coverage, and the slab's size wasn't varied for this case."], "doubts": ["This face is a dense and perfect network, which holds both Si atoms of an opened bridge close together. So a high energy here is probably mostly strain, and says little about an amorphous film's siloxane bridges.", "Some of these results are doubtful; see the notes after them."], "reacting_bonds": {"site_and_mechanism": "with the molecule's Si brought to an O atom bonded to two Si, and its N to a Si atom bonded to four O, across the bond between those", "bonds_to_form": ["Si127–O81", "N134–Si69"], "bonds_to_break": ["Si127–N134", "O81–Si69"]}, "outcome": "One saddle was found on the path.", "values": [{"quantity": "barrier", "definition": "The energy of the saddle less that of the adsorbed complex. The path itself starts 0.19 eV above the latter, and no barrier between those two was calculated.", "eV": null}, {"quantity": "saddle's energy from the gas", "definition": "The energy of the saddle less that of the reactants apart. It's negative where the saddle lies below the gas's level.", "eV": null}, {"quantity": "reverse barrier, with further reactions", "definition": "The energy of the saddle less that of the path's end. It isn't that of the equation as written, since other bonds have changed too (in the path's end, O81–Si88 parted).", "eV": null}, {"quantity": "largest rise", "definition": "Each method's own largest rise from one state to a later one, between the reactants and the products, among the states that it calculated. In r²SCAN+rVV10 it's from the adsorbed complex to the saddle.", "eV": null}, {"quantity": "adsorption energy", "definition": "The energy of the adsorbed complex less that of the reactants apart. It's negative where the gas binds, before it reacts. Only places near the reacting sites were searched.", "eV": {"r²SCAN+rVV10": -0.48, "HSE06-D3(BJ)": -0.55, "rev-vdW-DF2": -0.44, "RPBE": 0.32}, "agreement": "The slab's 3 methods with dispersion agree on the sign, and span 0.11 eV, or 23% of r²SCAN+rVV10's value. RPBE, without dispersion, has the opposite sign to r²SCAN+rVV10."}, {"quantity": "reaction energy, with further reactions", "definition": "The energy of the path's end less that of the reactants apart. It's negative where the step releases energy. The product is the minimum in which this path ends, and may not be the lowest. It isn't that of the equation as written, since other bonds have changed too (in the path's end, O81–Si88 parted).", "eV": null}], "notes": ["No rate is given, since the barrier or the vibrations that were calculated don't support one.", "HSE06-D3(BJ)'s exact exchange is on VASP's coarser grid (PRECFOCK = Fast). "], "states": {"about": "All of these are r²SCAN+rVV10's, unless a key names another method. An atom's number is its place in the cell, and a bonded neighbour is any atom within about 1.3 times the sum of the covalent radii, which at a saddle can be a mere contact. Energies count from the surface before the step, with any arriving gas far away. An imaginary wavenumber is from DFT's curvature along a direction that the optimiser's model gave, so its size is roughly a lower limit. Stiff vibrations are the harmonic ones above 1300 cm⁻¹, of the atoms around the reacting bonds alone. A slab's gap and edges are those of the whole thin slab at its k-points, surface states and underside included, so they aren't the material's own. Where a molecule has no bound empty level, its LUMO is a state of its box. The dipole is the whole cell's, and is positive where its positive end is on top. Bader's charges are from VASP's smooth valence density, in basins that critic2 found, and in tests lay up to 0.23 e from those of our DFT code (about 6% of Si's, and 10% of H's). ", "in_order": [{"state": "the surface before the step", "is": "a minimum", "lengths_Å": {"O81–Si69": 1.61}, "bonded_neighbours_Å": {"Si69": "O76 1.60, O125 1.61, O81 1.61, O60 1.62", "O81": "Si69 1.61, Si88 1.61"}, "bader_charges_e": {"Si69": 3.24, "O81": -1.61}, "gap_eV": {"r²SCAN+rVV10": 6.52, "HSE06-D3(BJ)": 7.71}, "band_edges_from_the_vacuum_eV": {"r²SCAN+rVV10": {"highest_filled": -8.78, "lowest_empty": -2.26}, "HSE06-D3(BJ)": {"highest_filled": -9.72, "lowest_empty": -2.01}}, "dipole_e_Å": -0.37}, {"state": "the arriving gas", "is": "a molecule of SiC₆H₁₇N", "lengths_Å": {"Si127–N134": 1.72}, "stiff_vibrations_per_cm": [1367, 1401, 2144, 2209, 2221, 2992, 3025], "bonded_neighbours_Å": {"Si127": "H129 1.48, H130 1.48, H128 1.49, N134 1.72", "N134": "C132 1.47, C135 1.47, Si127 1.72"}, "bader_charges_e": {"Si127": 2.74, "N134": -1.56}, "homo_lumo_gap_eV": {"r²SCAN+rVV10": 4.94, "HSE06-D3(BJ)": 5.33}}, {"state": "the adsorbed complex", "is": "a minimum off the path, the lowest that was found with the gas whole, which may lie at another site", "energy_eV": -0.48, "lengths_Å": {"Si127–N134": 1.72, "H141–Si88": 2.98, "H140–Si66": 3.11}, "stiff_vibrations_per_cm": [1364, 1400, 2147, 2209, 2221, 2994, 3032], "bonded_neighbours_Å": {"Si66": "O73 1.60, O122 1.61, O78 1.61, O57 1.62", "Si88": "O123 1.60, O73 1.61, O81 1.61, O53 1.63", "Si127": "H128 1.48, H129 1.48, H130 1.49, N134 1.72", "N134": "C135 1.47, C132 1.47, Si127 1.72", "H140": "C131 1.09", "H141": "C132 1.10"}, "bader_charges_e": {"Si66": 3.24, "Si88": 3.23, "Si127": 2.73, "N134": -1.55, "H140": -0.04, "H141": -0.05, "sum over the atoms from the gas": 0.02}, "gap_eV": {"r²SCAN+rVV10": 2.76, "HSE06-D3(BJ)": 3.69}, "dipole_e_Å": -0.6}, {"state": "the path's start", "is": "a minimum", "energy_eV": -0.29, "lengths_Å": {"Si127–O81": 3.2, "N134–Si69": 3.8, "Si127–N134": 1.73, "O81–Si69": 1.61}}, {"state": "the saddle", "is": "a saddle", "lengths_Å": {"Si127–O81": 1.69, "N134–Si69": 1.73, "Si127–N134": 3.07, "O81–Si69": 3.33}, "angles_deg": {"N134–Si127–O81": 78, "Si69–O81–Si127": 96, "Si127–N134–Si69": 104, "O81–Si69–N134": 70}, "imaginary_wavenumber_per_cm": 211, "stiff_vibrations_per_cm": [1379, 1450, 2242, 2302, 2348, 3055, 3146], "bonded_neighbours_Å": {"Si69": "O125 1.62, O76 1.63, O60 1.67, N134 1.73", "O81": "Si67 1.68, Si127 1.69", "Si127": "H130 1.46, H129 1.47, H128 1.48, O81 1.69", "N134": "C135 1.51, C132 1.51, Si69 1.73"}, "bader_charges_e": {"Si69": 3.18, "O81": -1.62, "Si127": 2.77, "N134": -1.5, "sum over the atoms from the gas": 0.14}, "gap_eV": {"r²SCAN+rVV10": 3.9, "HSE06-D3(BJ)": 4.88}, "dipole_e_Å": -0.06, "other_bonds_since_the_reactants": "O57–Si88 and Si67–O81 formed, and O81–Si88 parted"}, {"state": "the path's end", "is": "a minimum", "lengths_Å": {"Si127–O81": 1.64, "N134–Si69": 1.7, "Si127–N134": 3.8, "O81–Si69": 3.98}, "stiff_vibrations_per_cm": [1377, 1455, 2215, 2218, 2230, 3048, 3133], "bonded_neighbours_Å": {"Si69": "O125 1.62, O76 1.63, O60 1.68, N134 1.70", "O81": "Si127 1.64, Si67 1.68", "Si127": "H129 1.48, H128 1.48, H130 1.48, O81 1.64", "N134": "C135 1.49, C132 1.50, Si69 1.70"}, "bader_charges_e": {"Si69": 3.19, "O81": -1.61, "Si127": 2.78, "N134": -1.53, "sum over the atoms from the gas": 0.11}, "gap_eV": {"r²SCAN+rVV10": 3.47, "HSE06-D3(BJ)": 4.47}, "dipole_e_Å": -0.32, "other_bonds_since_the_reactants": "O57–Si88 and Si67–O81 formed, and O81–Si88 parted"}]}, "structures": {"about": "Positions in Å of the reacting groups and the atoms that hold them, with the vacuum along +z. The slab is periodic in its plane, so two bonded atoms may be printed a cell apart. The minima and saddles are r²SCAN+rVV10's.", "the path's start": "O60 6.78 5.03 11.68; Si67 2.31 6.69 13.30; Si69 6.91 5.10 13.30; O76 7.95 6.26 13.69; O81 5.45 5.39 13.91; Si88 4.18 4.62 13.28; O125 7.43 3.68 13.83; Si127 5.43 5.91 17.07; H128 4.39 5.00 16.52; H129 5.55 7.14 16.25; H130 4.96 6.35 18.42; C131 9.36 5.82 16.88; C132 8.04 5.89 17.66; C133 8.28 5.70 19.16; N134 6.94 5.08 17.10; C135 6.89 3.61 17.24; C136 8.22 2.91 17.03; C137 6.24 3.12 18.54; H138 9.18 5.84 15.81; H139 9.97 6.69 17.14; H140 9.93 4.93 17.13; H141 7.69 6.93 17.54; H142 8.71 4.72 19.37; H143 7.36 5.79 19.73; H144 8.99 6.45 19.53; H145 6.23 3.28 16.42; H146 8.90 3.05 17.88; H147 8.73 3.26 16.13; H148 8.05 1.83 16.93; H149 5.26 3.58 18.70; H150 6.10 2.04 18.51; H151 6.87 3.35 19.41", "the saddle": "O60 5.81 5.12 12.29; Si67 2.34 6.46 13.22; Si69 6.64 4.90 13.72; O76 7.76 6.07 13.57; O81 3.43 5.63 14.18; Si88 3.17 4.03 12.47; O125 7.19 3.41 13.41; Si127 3.65 6.39 15.67; H128 2.46 7.22 15.95; H129 4.84 7.25 15.71; H130 3.66 5.36 16.71; C131 8.48 5.57 16.42; C132 6.95 5.74 16.31; C133 6.39 5.80 17.73; N134 6.24 4.78 15.39; C135 6.03 3.36 15.87; C136 7.26 2.71 16.49; C137 4.81 3.10 16.75; H138 8.96 5.35 15.48; H139 8.90 6.52 16.78; H140 8.75 4.80 17.14; H141 6.77 6.72 15.87; H142 6.60 4.88 18.28; H143 5.32 5.98 17.77; H144 6.90 6.61 18.26; H145 5.83 2.79 14.96; H146 7.44 3.06 17.51; H147 8.17 2.89 15.91; H148 7.10 1.63 16.54; H149 3.88 3.39 16.25; H150 4.77 2.03 16.95; H151 4.85 3.61 17.71"}, "notes_on_the_results": {"doubts": ["By the path's end, O81–Si88 parted too. The equation doesn't show that, and the energies include it."]}, "run_times": ["search for the step's paths with the learned potential PET-MAD and D3(BJ) (151 atoms): 19,324 s on 16 vCPUs (AMD EPYC).", "first guesses at the step's saddles with the learned potential PET-MAD and D3(BJ) (151 atoms): 622 s on 16 vCPUs (AMD EPYC).", "searches for saddles and their ends with a learned potential, and not DFT, 3 runs (151 atoms): 35 to 562 s each on one shared H100.", "turning groups about their bonds, with no energies: 7 s on 4 vCPUs (AMD EPYC).", "relaxations with a learned potential, and not DFT, 2 runs (151 atoms): 24 to 103 s each on one shared H100.", "checks of the proposed structures with the learned potential PET-MAD and D3(BJ) (151 atoms): 188 s on 8 vCPUs (AMD EPYC).", "r²SCAN+rVV10 relaxation in VASP, with the learned potential PET-MAD choosing the steps, 5 runs (126 to 151 atoms): 474 to 1,096 s each on 32 vCPUs (AMD EPYC, Intel Xeon).", "r²SCAN+rVV10 single point in VASP, after a rough start in RPBE, 8 runs (126 to 151 atoms): 289 to 889 s each on 32 vCPUs (AMD EPYC, Intel Xeon).", "r²SCAN+rVV10 relaxation of a molecule in VASP, with the learned potential PET-MAD choosing the steps (25 atoms): 618 s on 8 vCPUs (Intel Xeon).", "r²SCAN+rVV10 single point of a molecule in VASP, after a rough start in RPBE (25 atoms): 354 s on 8 vCPUs (AMD EPYC).", "r²SCAN+rVV10 search for saddles and their ends in VASP, with the learned potential PET-MAD choosing the steps (151 atoms): 69,989 s on 32 vCPUs (Intel Xeon).", "search for the lowest product with the learned potential PET-MAD and D3(BJ) (151 atoms): 649 s on 16 vCPUs (AMD EPYC 9755).", "rev-vdW-DF2 single point of a molecule in VASP, after a rough start in RPBE (25 atoms): 179 s on 8 vCPUs (AMD EPYC).", "RPBE single point of a molecule in VASP, after a rough start in RPBE (25 atoms): 101 s on 8 vCPUs (AMD EPYC).", "HSE06-D3(BJ) single point of a molecule in VASP, after a rough start in RPBE (25 atoms): 85 s on 8 vCPUs (AMD EPYC).", "rev-vdW-DF2 single point in VASP, after a rough start in RPBE, 4 runs (126 to 151 atoms): 302 to 557 s each on 16 vCPUs (AMD EPYC).", "RPBE single point in VASP, after a rough start in RPBE, 4 runs (126 to 151 atoms): 255 to 284 s each on 16 vCPUs (AMD EPYC).", "HSE06-D3(BJ) single point in VASP, after a rough start in RPBE, 4 runs (126 to 151 atoms): 419 to 862 s each on 32 vCPUs (AMD EPYC, Intel Xeon).", "r²SCAN+rVV10 force constants by finite differences in VASP, 4 runs (126 to 151 atoms): 3,399 to 12,082 s each on 32 vCPUs (AMD EPYC, Intel Xeon).", "r²SCAN+rVV10 force constants by finite differences in VASP (25 atoms): 5,791 s on 8 vCPUs (AMD EPYC)."]}